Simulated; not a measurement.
{"formula": "Na2InPuTe4", "space_group": "P2/m", "property": "Bader charges", "method": {"name": "r²SCAN+rVV10, with Bader's analysis of the density", "program": "our DFT code", "known_error": "In our tests on over 100 crystals, our DFT code's and VASP's mean charges of an element differed by 0.01 e in the median, and by about 0.3 e at most, in perchlorates, where our DFT code's match a calculation with all the electrons."}, "notes": ["Sites are numbered by element in the order of the structure's list, and are given only where an element's atoms differ by 0.05 e or more.", "A Bader charge is not an oxidation state: in a salt it's usually smaller, and in an alloy it also counts how the atoms share the space.", "Our own script averages the atoms' charges, and gives any maximum of the density on a bond between two like atoms of a non-metal or metalloid to those atoms.", "Electrons between the atoms, as in an electride, count as an atom's unless the density has a maximum there.", "The values leave out spin–orbit coupling.", "The remaining notes are on the crystal's structure and ground state.", "A partly filled 5f shell has several states in r²SCAN, and a calculation can end in one that is up to 0.1 eV per atom above the lowest, with another gap and another ranking of the magnetic orders. In our tests, r²SCAN's volumes for metals with moments on plutonium ran from 6% too small to 10% too large.", "The ground state's moments on plutonium are the spins alone, without the orbital moments that spin–orbit coupling brings. The real moments on plutonium, and their order, may be quite different, and in many such metals they vanish.", "DFT can miss strong correlation in the 5f bands of plutonium, so the real states at the Fermi level may be quite different.", "r²SCAN+rVV10 can give a metal moments that are too large, or that the real one lacks, and can choose the wrong order."], "caution": "The crystal's structure or ground state is in some doubt; see the notes after the results.", "values": {"mean_charges_e": {"Na": 0.85, "In": 0.95, "Pu": 1.61, "Te": -1.06}, "charges_of_unlike_sites_e": {"Te1": -0.99, "Te2": -1.14}, "mean_basin_volumes_Å3": {"Na": 10.2, "In": 20.4, "Pu": 22.9, "Te": 46.5}}, "structure": {"cell": {"a": 7.677, "b": 4.375, "c": 7.864, "beta": 109.05}, "sites": [["Na", "1a", 0, 0, 0], ["Na", "1e", 0.5, 0.5, 0], ["In", "1f", 0, 0.5, 0.5], ["Pu", "1g", 0.5, 0, 0.5], ["Te", "2m", 0.2302, 0, 0.727], ["Te", "2n", 0.2499, 0.5, 0.2598]], "relaxed_in": "r²SCAN+rVV10", "starting_structure": "a calculated one from the Alexandria database"}, "ground_state": {"method": "r²SCAN+rVV10", "program": "our DFT code", "energy_above_hull_meV_per_atom": 43, "magnetic_order": "antiferromagnetic", "kind_of_order_is_decided_in_this_method": false}, "notes_on_the_results": {"notes": ["The remaining notes are on the crystal's structure and ground state.", "The magnetic order is undecided, since the lowest states are too close to rank with confidence.", "Spin–orbit coupling takes the ground state's density of states at the Fermi level from 0.12 to 0.18 per eV per atom."]}, "run_times": {"this_property": ["Our DFT code, r²SCAN+rVV10 single point with Bader charges (16 atoms, 210 k-points, spin-polarised): 6.2 min on 16 vCPUs (Intel Xeon)."]}}